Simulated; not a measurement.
{"material": "amorphous B₆₃Si₃₇ at 2.404 g/cm³", "family": "covalent amorphous films", "design": {"base": "Si", "second": "B", "second_percent": 63, "third": null, "third_percent": 0, "fourth": null, "fourth_percent": 0, "packing": 101}, "nominal_atomic_percent": {"B": 63.0, "Si": 37.0}, "method": "Learned potentials (NEPs) cooled 6 melts of about 100 atoms (starting temperature 2200 to 2500 K) at 4.9 to 5.4 K/ps, at the design's density. Of several coolings of each, the amorphous one of lowest energy was annealed by the learned potential PET-MAD. The amorphous ones were 6 from NEP89. r²SCAN+rVV10 then relaxed each glass's atoms at 0 K. Springs hindered gas molecules from forming while it was hot, and where there is Si they also hinder any O from bonding to C or H. The density is an input. So fast a quench leaves far more dangling bonds than a real film has, and the composition may really crystallise or unmix. VASP then calculated the cells in r²SCAN+rVV10 at one k-point, without spin. A cell counts as relaxed if no force is over 0.15 eV/Å. A learned potential proposes how the ions follow a strain or a field, and directions in which it slides are pinned. That can leave one cell's modulus a fifth too high. The moduli are Voigt's averages, an upper bound. Neighbours are counted within 0.4 Å of the sum of their covalent radii but not across four-membered rings, and their means are over the atoms other than hydrogen. The mean bond length averages each kind of bond's median, and leaves out bonds to hydrogen. The formation energy is from the elements' crystals and molecules, whose runs had their own cutoff and k-meshes, with no correction. The electrons' responses are plain r²SCAN's. The spectrum is of independent electrons on a finer mesh, with the empty bands raised by HSE06's shift. The index is at 633 nm, from ε∞ in a finite field, with that spectrum's dispersion. A defect's absorption can pull a cell's index below √ε∞.", "check_against_measurements": {"summary": "Against measurements on deposited films, at their measured densities, this method's mean error, and its root-mean-square error in a change, were: Young's modulus 15% high and 31% (9 cases, and 4 with no value); index 31% high and 76% (10 cases, and 7 with no value); dielectric constant κ 4% low and 23% (13 cases, and 1 with no value). Over amorphous materials of all sorts, they were 1% high and 2% for 50 bond lengths, and 1% high and 13% for 53 coordination numbers. The index did no better than predicting no change. No formation energy or thermal conductivity was compared.", "properties": {"Young's modulus": {"bar": "missed, with an error in a change of 31%, against a bar of 22% and 143% for predicting no change", "least_change_taken_as_resolved": "37%"}, "dielectric constant κ": {"bar": "missed, with an error in a change of 23%, against a bar of 15% and 40% for predicting no change", "least_change_taken_as_resolved": "27%"}, "mean bond length": {"bar": "missed, with an error in a change of 2.7% among films, against a bar of 2% and 22% for predicting no change", "least_change_taken_as_resolved": "4%"}, "mean coordination number": {"bar": "missed, with an error in a change of 13% (15% among films), against a bar of 10% and 69% for predicting no change", "least_change_taken_as_resolved": "17%"}}, "failed": {"refractive index": "an error in a change of 76%, against a bar of 3.5% and 18% for predicting no change"}}, "density_g_per_cm3": {"mean": 2.404, "standard_error": 0.0, "cells": 6}, "youngs_modulus_gpa": {"mean": 197.077, "standard_error": 4.13, "cells": 6}, "mean_coordination": {"mean": 5.156, "standard_error": 0.025, "cells": 6}, "mean_bond_length_angstrom": {"mean": 1.963, "standard_error": 0.003, "cells": 6}, "formation_energy_ev_per_atom": {"mean": 0.256, "standard_error": 0.015, "cells": 6}, "pressure_gpa": {"mean": -2.403, "standard_error": 0.564, "cells": 6}, "reuss_lower_bound_on_youngs_modulus_gpa": 190.795, "neighbours": {"B": {"B": {"number": 4.213, "median_distance_angstrom": 1.791}, "Si": {"number": 1.447, "median_distance_angstrom": 2.058}}, "Si": {"B": {"number": 2.462, "median_distance_angstrom": 2.058}, "Si": {"number": 1.837, "median_distance_angstrom": 2.381}}}, "notes_on_the_results": {"remarks": ["Cell 1 gave no response to a field. Its ε∞ was very uneven or far too large, as a level in the gap can make it, and is left out.", "Cell 3 gave no response to a field. Its gap in r²SCAN is under 0.25 eV, which is too narrow for a finite field.", "Cell 4 gave no response to a field. Its gap in r²SCAN is under 0.25 eV, which is too narrow for a finite field.", "HSE06's highest filled and lowest empty levels at Γ, which may be a defect's, lie 0.59, 0.76, 0.26, 0.39 eV apart in the cells. It puts the six levels on each side of the gap 0.39 eV further apart, on average, than r²SCAN does."]}, "run_times": ["melt and quenches on learned NEPs in LAMMPS, and an anneal on PET-MAD-S 1.6, 6 runs (98 to 102 atoms): 5,858 to 9,469 s each on 4 vCPUs (AMD EPYC).", "r²SCAN+rVV10 relaxation in VASP, 6 runs (98 to 102 atoms): 358 to 860 s each on 16 vCPUs (AMD EPYC, Intel Xeon).", "r²SCAN response to a field in VASP, 2 runs (98 to 99 atoms): 549 to 1,470 s each on 16 vCPUs (AMD EPYC, Intel Xeon).", "r²SCAN+rVV10 force constants in VASP, 2 runs (98 to 99 atoms): 445 to 570 s each on 16 vCPUs (AMD EPYC).", "r²SCAN+rVV10 elastic constants in VASP, 6 runs (98 to 102 atoms): 539 to 2,158 s each on 16 vCPUs (AMD EPYC, Intel Xeon).", "HSE06 levels in VASP, 4 runs (98 to 102 atoms): 39 to 63 s each on 16 vCPUs (AMD EPYC, Intel Xeon).", "r²SCAN optical spectrum in VASP, 4 runs (98 to 102 atoms): 217 to 292 s each on 16 vCPUs (AMD EPYC, Intel Xeon).", "r²SCAN response to a field in VASP, with no result, 2 runs: 24 to 44 s each on 16 vCPUs (AMD EPYC, Intel Xeon)."]}